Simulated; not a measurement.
{"formula": "Sr2MgP2", "space_group": "Cmc2_1", "property": "dielectric response", "method": {"name": "r²SCAN perturbation theory for the field, and r²SCAN+rVV10 finite displacements for the vibrations, at 0 K", "program": "dft", "known_error": "In our tests against measurements, in r²SCAN, electronic permittivities of main-group and closed-shell compounds were typically 4% too high (65 crystals), and static ones under 20 were 4% off (85, mostly measured at room temperature)."}, "notes": ["The indices and the reflectance, at normal incidence, hold well below the gap and above the vibrations, and the polarisability is by Clausius and Mossotti's relation. A single permittivity is a mean over directions, and the single index and the reflectance follow from the mean electronic permittivity. The principal indices are listed lowest first, and the birefringence is their spread.", "Tensors have x along a and y in the plane of a and b, and a Born tensor is that of the atom at its site's listed position, with a row for each direction of the field. An element's sites are numbered in the structure's order.", "The listed frequencies are harmonic, at Γ and transverse, with each degenerate set given once. Stability away from Γ wasn't calculated.", "The static permittivity is for a cell that keeps its shape, so it leaves out any part from a piezoelectric strain.", "The remaining notes are on the crystal's structure and ground state.", "The gap in r²SCAN+rVV10 is typically 20 to 30% too narrow, by our tests."], "values": {"static_permittivity": 13.5, "electronic_permittivity": 6.87, "ionic_permittivity": 6.65, "refractive_index": 2.62, "principal_refractive_indices": [2.588, 2.635, 2.642], "birefringence": 0.054, "reflectance_below_the_gap": 0.201, "electronic_polarisability_Å3_per_formula_unit": 21.1, "static_permittivity_tensor": [[13.2, 0, 0], [0, 14.0, 0], [0, 0, 13.4]], "electronic_permittivity_tensor": [[6.94, 0, 0], [0, 6.7, 0], [0, 0, 6.98]], "born_charges_e": [{"site": "Sr1", "mean": 2.09, "tensor": [[2.25, 0, 0], [0, 1.61, -0.11], [0, -0.12, 2.42]]}, {"site": "Sr2", "mean": 2.32, "tensor": [[2.24, 0, 0], [0, 2.76, -0.44], [0, -0.44, 1.95]]}, {"site": "Mg", "mean": 1.71, "tensor": [[1.91, 0, 0], [0, 1.54, -0.06], [0, 0.1, 1.67]]}, {"site": "P1", "mean": -3.03, "tensor": [[-3.23, 0, 0], [0, -3.07, -0.16], [0, -0.05, -2.79]]}, {"site": "P2", "mean": -3.08, "tensor": [[-3.17, 0, 0], [0, -2.84, 0.41], [0, 0.16, -3.25]]}], "infrared_active_frequencies_cm-1": [90, 95, 98, 98, 114, 138, 147, 165, 179, 180, 181, 208, 211, 212, 237, 247, 247, 258, 269, 292, 314, 329], "permittivity_that_each_adds": [0.11, 0.06, 0.0, 0.01, 0.0, 0.07, 0.08, 1.53, 0.46, 0.7, 0.22, 0.23, 0.12, 0.76, 0.77, 0.32, 0.15, 0.1, 0.0, 0.36, 0.06, 0.52], "other_optical_frequencies_cm-1": [87, 114, 171, 205, 330], "highest_polar_longitudinal_frequency_cm-1": 375}, "structure": {"cell": {"a": 4.321, "b": 16.373, "c": 7.532}, "sites": [["Sr", "4a", 0, 0.0386, 0], ["Sr", "4a", 0, 0.2038, 0.3342], ["Mg", "4a", 0, 0.4052, 0.1474], ["P", "4a", 0, 0.1706, 0.7289], ["P", "4a", 0, 0.4415, 0.7992]], "relaxed_in": "r²SCAN+rVV10", "starting_structure": "a calculated one, made by putting other elements into a structure from the Materials Project or the Crystallography Open Database and relaxing it with the learned potential PET-OMat"}, "ground_state": {"method": "r²SCAN+rVV10", "program": "dft", "energy_above_hull_meV_per_atom": 0, "magnetic_order": "none"}, "notes_on_the_results": {"notes": ["Of the 6.65 that the ions add to the mean permittivity, 1.53 comes from the vibration at 165 cm⁻¹ (kinetic energy 56% P and 35% Sr), 0.77 from that at 237 cm⁻¹ (72% P and 23% Mg) and 0.76 from that at 212 cm⁻¹ (88% P). The lowest vibration that adds 0.1 or more is at 90 cm⁻¹ (95% Sr), and adds 0.11. The polar vibrations' mean frequency, weighted by what each adds and taken over inverse squares, is 189 cm⁻¹.", "The lowest optical vibration's kinetic energy is 96% Sr, and the highest one's 62% Mg and 38% P."]}, "run_times": {"this_property": ["r²SCAN+rVV10 finite-difference Γ-point phonons with their ground state (10 atoms, 60 k-points): 72 s on 16 vCPUs (Intel Xeon).", "r²SCAN DFPT permittivity and Born charges with their ground state (10 atoms, 60 k-points, 300-point k-mesh for the density and further k-points of its own for the field's response): 60 s on 16 vCPUs (AMD EPYC).", "Together these used 35 vCPU-minutes."]}}